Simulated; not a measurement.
{"formula": "CaFeOSe", "space_group": "Cmc2_1", "property": "surface energy and band edges", "of": {"face": "(1 1 0)", "terminations": ["O, with Fe at 0.12 Å beneath it as cut", "CaSe, with CaSe at 1.20 Å beneath it as cut"]}, "method": {"name": "r²SCAN on a slab, with HSE06 for the band edges that are marked so", "program": "dft", "known_error": "Magnets with a gap are untested, and on ten faces of other crystals ionisation energies were on average 0.8 eV too low in r²SCAN and 0.4 eV off in HSE06, and up to 1.7 and 1.1 too low."}, "notes": ["The slab was started in the crystal's magnetic order, and no other was tried at the face.", "The band edges are the crystal's own, and leave out the face's states in the gap, which either side may hold.", "The moments are sizes, for each element's outermost atoms, however deep those lie. Each is within a sphere whose radius is about 0.4 of its atom's shortest bond, so a change in that bond at the face changes the value by that alone.", "The cut breaks 5.0 Ca–O (2.32 Å), 5.0 Ca–Se (3.04 Å) and 5.0 Fe–Se (2.57 Å) bonds per nm², for the two new faces together.", "The slab's two sides differ, so its energy and stress are their means, and any pair of numbers is in the order of the terminations.", "The slab's atoms weren't shaken in DFT, so any distortion that orders the orbitals at the face may have been missed. In our tests with a U on six faces whose ions have a choice of orbitals, shaking lowered two surface energies, by 12 and 23%.", "The slab is bare and stoichiometric. A learned potential (PET-OMat) chose its cut and starting positions, from which r²SCAN relaxed it, with its middle held. A reconstruction may have been missed.", "The remaining notes are on the crystal's structure and ground state.", "r²SCAN can choose the wrong magnetic order, or give one to a crystal that really has none.", "r²SCAN puts the magnetic metals Cr, Fe and Co too low in energy beside many of their compounds, so this crystal's energy above the hull may be too high."], "caution": "The crystal's structure or ground state is in some doubt; see the notes after the results.", "structure": {"cell": {"a": 3.907, "b": 13.053, "c": 5.897}, "sites": [["Ca", "4a", 0, 0.168, 0], ["Fe", "4a", 0, 0.4571, 0.1395], ["O", "4a", 0, 0.4253, 0.4539], ["Se", "4a", 0, 0.1532, 0.4969]], "relaxed_in": "r²SCAN", "starting_structure": "a calculated one from the Open Quantum Materials Database", "slab": {"atoms": 40, "thickness_A": 18.7, "surface_cell": {"a": 5.9, "b": 6.81, "gamma": 90.0}}}, "values": {"mean_surface_energy_J_per_m2": 0.64, "ionisation_energy_eV": [4.56, 3.82], "electron_affinity_eV": [3.23, 2.49], "ionisation_energy_hse06_eV": [5.67, 5.09], "electron_affinity_hse06_eV": [2.65, 2.06], "filled_surface_states_above_valence_top_eV": 0.17, "mean_tensile_surface_stress_averaged_over_directions_N_per_m": 0.0, "outer_atoms_move_out_from_slab_middle_A": [{"O": -0.22}, {"Se": 0.1, "Ca": -0.2}], "moment_within_spheres_of_topmost_atoms_μB": [{"Fe": 2.98}, {"Fe": 3.06}], "their_moment_within_spheres_in_the_crystal_μB": [{"Fe": 3.03}, {"Fe": 3.03}]}, "ground_state": {"method": "r²SCAN", "program": "dft", "energy_above_hull_meV_per_atom": 45, "magnetic_order": "antiferromagnetic"}, "notes_on_the_results": {"notes": ["The remaining notes are on the crystal's structure and ground state.", "Without a U, the gap in r²SCAN of a compound with moments on an open d shell can be several times too narrow."]}, "run_times": {"this_property": ["The learned potential PET-OMat, first guess at the structure, which DFT may not use (8 atoms): 15 s on 4 vCPUs (AMD EPYC).", "The learned potential PET-OMat, screening and relaxations of candidate slabs, 3 runs (at most 96 atoms): from 28 s (1 face) to 3.1 min (13 faces) on 16 vCPUs (AMD EPYC), summing to 4.4 min.", "r²SCAN relaxation in a fixed cell, 6 runs (spin-polarised, cell with vacuum): from 21 s (16 atoms, 15 k-points, 6 steps) to 86 s (40 atoms, 9 k-points, 5 steps) on 16 vCPUs (AMD EPYC), summing to 5.9 min.", "r²SCAN single point, 9 runs (spin-polarised, cell with vacuum): from 15 s (24 atoms, 6 k-points) to 94 s (48 atoms, 12 k-points) on 16 vCPUs (AMD EPYC), summing to 7.2 min.", "r²SCAN single point, 4 runs (spin-polarised): from 16 s (8 atoms, 108 k-points) to 53 s (8 atoms, 240 k-points) on 4 vCPUs (AMD EPYC), summing to 2.2 min.", "r²SCAN single point with band energies, 3 runs (spin-polarised, cell with vacuum): from 89 s (24 atoms, 40 k-points, bands at 33 k-points) to 4.0 min (48 atoms, 12 k-points, bands at 29 k-points) on 16 vCPUs (AMD EPYC), summing to 7.8 min.", "r²SCAN single point with band energies (8 atoms, 48 k-points, bands at 1 k-point, spin-polarised): 15 s on 4 vCPUs (AMD EPYC).", "HSE06 single point with band energies (8 atoms, 48 k-points, bands at 1 k-point, spin-polarised): 52 s on 16 vCPUs (Intel Xeon).", "HSE06 single point, 3 runs (spin-polarised, cell with vacuum): from 79 s (16 atoms, 15 k-points) to 2.6 min (32 atoms, 6 k-points) on 16 vCPUs (AMD EPYC), summing to 5.5 min.", "Together these used 8.6 vCPU-hours.", "These runs were for 3 cuts of its faces together."]}}